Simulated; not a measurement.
{"formula": "V3Co3Ga2", "space_group": "R3m", "property": "relaxed structure and formation energy", "method": {"name": "r²SCAN", "program": "dft", "known_error": "On magnetic metals in our tests, it missed measured formation enthalpies by 0.08 eV per atom and volumes by 2% on average. Its competing phases and elements may have used any of our builds. Put on one zero, their energies agreed within 0.13 meV per atom in nine of ten, but about one magnetic run in fifty ended in another state."}, "notes": ["A learned potential took the relaxation's first steps, and DFT finished it. No distortion of lower symmetry was looked for, except any that an order of spins or orbitals brings, so the crystal may be unstable against one.", "The hull is built from a list of measured and predicted phases of these elements, in the same method. Most of those were relaxed by a learned potential and then loosely by DFT, which in a few left the potential's cell as it was.", "In our tests the cohesive energies of 22 transition metals missed by 0.4 eV per atom on average, and a compound carries its elements' errors in proportion.", "The states at the Fermi level are averaged over about 0.1 eV.", "A label such as V1 counts that element's sites, in the structure's order.", "The formation energy is relative to bcc V, ferromagnetic fcc Co (lower in r²SCAN than its usual form) and α-Ga.", "Our list of phases has no other structure of this formula, so none was compared.", "r²SCAN puts the magnetic metals Cr, Fe and Co too low in energy beside many of their compounds, so one that has been made can seem unstable, most of all where that element is among its competing phases. In our tests, the formation energies of CoSb, Co₂P, Zr₂Co, HfCo₂, FeGe, FeSi and Cr₃Si lay about 0.1 to 0.2 eV per atom above measured ones, but those of Pt's alloys with Cr or Fe (CrPt₃, FePt, FePt₃ and Fe₃Pt) lay about as far below.", "r²SCAN can give a metal moments that are too large, or that the real one lacks, and can choose the wrong order.", "r²SCAN's large moments on V made several metals' volumes over 5% too large in our tests."], "structure": {"cell": {"a": 4.107, "c": 20.147}, "sites": [["V", "3a", 0, 0, 0], ["V", "3a", 0, 0, 0.1262], ["V", "3a", 0, 0, 0.5035], ["Co", "3a", 0, 0, 0.3772], ["Co", "3a", 0, 0, 0.6245], ["Co", "3a", 0, 0, 0.8711], ["Ga", "3a", 0, 0, 0.2538], ["Ga", "3a", 0, 0, 0.7453]], "relaxed_in": "r²SCAN", "before_relaxation": {"source": "a calculated one from the Alexandria database", "space_group": "R3m", "cell": {"a": 4.112, "c": 20.149}, "sites": [["V", "3a", 0, 0, 0], ["V", "3a", 0, 0, 0.1242], ["V", "3a", 0, 0, 0.5025], ["Co", "3a", 0, 0, 0.3758], ["Co", "3a", 0, 0, 0.6253], ["Co", "3a", 0, 0, 0.8737], ["Ga", "3a", 0, 0, 0.2524], ["Ga", "3a", 0, 0, 0.747]]}}, "values": {"formation_energy_eV_per_atom": -0.241, "energy_above_hull_meV_per_atom": 67, "cohesive_energy_eV_per_atom": 4.48, "band_gap_eV": 0.0, "states_at_fermi_level_per_eV_per_atom": 0.36, "unenhanced_sommerfeld_coefficient_mJ_per_K2_per_mol_of_atoms": 0.84, "density_g_per_cm3": 7.94, "volume_Å3_per_atom": 12.27, "magnetic_order": "antiferromagnetic", "kind_of_order_is_decided_in_this_method": true, "net_moment_μB_per_formula_unit": 0.0, "dimensions_of_bonding": 3, "is_polar": true, "nearest_neighbours_Å": {"Co–Ga": 2.43, "V–Co": 2.44, "V–V": 2.53}, "neighbours": {"V1": "7 Co (3 at 2.52, 3 at 2.53 and 1 at 2.60 Å), 1 V at 2.54 Å and 6 Ga (3 at 2.85 and 3 at 2.86 Å)", "V2": "4 V (3 at 2.53 and 1 at 2.54 Å), 4 Ga (3 at 2.56 and 1 at 2.57 Å) and 6 Co (3 at 2.85 and 3 at 2.89 Å)", "V3": "5 Co (1 at 2.44, 3 at 2.47 and 1 at 2.54 Å), 3 V at 2.53 Å and 6 Ga (3 at 2.91 and 3 at 3.00 Å)", "Co1": "4 Ga (3 at 2.47 and 1 at 2.49 Å) and 7 V (3 at 2.53, 1 at 2.54 and 3 at 2.89 Å)", "Co2": "4 Ga (1 at 2.43 and 3 at 2.49 Å), 4 V (1 at 2.44 and 3 at 2.52 Å) and 6 Co (3 at 2.94 and 3 at 2.95 Å)", "Co3": "7 V (3 at 2.47, 1 at 2.60 and 3 at 2.85 Å), 4 Ga (1 at 2.54 and 3 at 2.57 Å) and 3 Co at 2.95 Å", "Ga1": "7 Co (4 at 2.49 and 3 at 2.57 Å) and 7 V (1 at 2.57, 3 at 2.86 and 3 at 2.91 Å)", "Ga2": "5 Co (1 at 2.43, 3 at 2.47 and 1 at 2.54 Å) and 9 V (3 at 2.56, 3 at 2.85 and 3 at 3.00 Å)"}, "shortest_distances_of_other_pairs_Å": {"Ga–Ga": 3.97}, "lowest_mixture_of_other_formulas": [{"formula": "Co2VGa", "space_group": "Fm-3m", "share_of_atoms": 0.75, "formation_energy_eV_per_atom": -0.318, "structure_is_from": "the Materials Project"}, {"formula": "V3Ga", "space_group": "Fm-3m", "share_of_atoms": 0.25, "formation_energy_eV_per_atom": -0.278, "structure_is_from": "our own calculations"}], "energy_above_that_mixture_meV_per_atom": 67}, "run_times": {"relaxation_and_ground_state": ["The learned potential PET-OMat, first guess at the structure, which DFT may not use (8 atoms): 10 s on 4 vCPUs (AMD EPYC).", "r²SCAN single point, 17 runs: from 11 s (8 atoms, 392 k-points, light settings) to 2.1 min (16 atoms, 196 k-points, spin-polarised, light settings) on 4 vCPUs (Intel Xeon), summing to 14 min.", "r²SCAN single point, 17 runs (16 atoms, spin-polarised): from 13 s (432 k-points) to 2.2 min (196 k-points, light settings) on 16 vCPUs, summing to 18 min.", "r²SCAN relaxation, 3 runs (spin-polarised): from 28 s (8 atoms, 500 k-points, 5 steps) to 1.8 min (16 atoms, 224 k-points, 8 steps) on 16 vCPUs (Intel Xeon), summing to 3.0 min.", "r²SCAN single point with band energies (16 atoms, 432 k-points, bands at 111 k-points, spin-polarised): 1.8 min on 16 vCPUs (Intel Xeon).", "Together these used 7.2 vCPU-hours."]}}